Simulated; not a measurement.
{"formula": "GeSe2", "space_group": "P2_1/c", "property": "point defect", "of": {"defect": "O on Se's site", "site": ["Se", "4e", 0.4259, 0.1705, 0.4034]}, "method": {"name": "r²SCAN+rVV10 supercell at one k-point, searched from several starting structures in PBEsol, corrected for its size, and set against HSE06's band edges, with the energies of the states that are stable or nearly so from a larger supercell of 192 atoms", "program": "VASP 6.6.1, with our DFT code for the band edges and the permittivity, and pydefect 0.10.1 for the correction", "known_error": "This sort of defect wasn't checked systematically, but donors' levels deeper than 0.1 eV were 0.4 eV from measured ones on average, and anion vacancies' 0.6 eV; formation energies were 0.5 eV off for Schottky and Frenkel pairs, nearly all in halides, and a like calculation of neutral oxygen vacancies was 0.8 eV off; those tests had no larger supercell."}, "notes": ["O₂ is taken as no richer than at 1000 K and 1 bar, and all else is at 0 K.", "The remaining notes are on the crystal's structure and ground state.", "A real form can lie above another if it is made at high pressure or temperature. DFT can also misrank two forms, as r²SCAN puts rutile above anatase, and hcp Co above bcc.", "The gap in r²SCAN+rVV10 is typically 20 to 30% too narrow, by our tests."], "caution": "Some of these results are doubtful; see the notes after them.", "values": {"host_band_gap_eV": 2.44, "stable_charges": [0, -2], "transition_levels": [{"charges": "0/-2", "above_valence_band_eV": 2.32, "below_conduction_band_eV": 0.12}], "formation_energy_with_fermi_level_at_valence_band_top_eV": {"0": 0.49, "-1": 3.13, "-2": 5.12}, "formation_energy_with_fermi_level_in_mid_gap_eV": 0.49, "growth_for_these_energies": {"favours_the_defect": "most", "chemical_potentials_from_elements_at_0_K_eV": {"O": -2.81, "Se": -0.39}, "in_equilibrium_with": ["solid GeO₂ from the Materials Project"]}, "capture_of_a_carrier": {"charge_before": -2, "captures": "hole", "zero_phonon_line_eV": 2.0, "relaxation_energy_eV": 0.62, "mean_phonon_energy_meV": 17, "huang_rhys_factor": null, "classical_barrier_to_nonradiative_capture_eV": 0.76, "emission_peak_if_radiative_eV": 1.37, "emission_width_at_300_K_eV": 0.43}}, "structure": {"cell": {"a": 7.035, "b": 16.937, "c": 11.844, "beta": 90.84}, "sites": [["Ge", "4e", 0.1708, 0.1492, 0.2772], ["Ge", "4e", 0.1592, 0.5005, 0.2994], ["Ge", "4e", 0.342, 0.1537, 0.7216], ["Ge", "4e", 0.326, 0.6903, 0.2269], ["Se", "4e", 0.0824, 0.6605, 0.0948], ["Se", "4e", 0.1585, 0.2449, 0.1334], ["Se", "4e", 0.174, 0.0223, 0.1927], ["Se", "4e", 0.2296, 0.116, 0.9019], ["Se", "4e", 0.2774, 0.0358, 0.6195], ["Se", "4e", 0.326, 0.6775, 0.791], ["Se", "4e", 0.3278, 0.6071, 0.3863], ["Se", "4e", 0.4259, 0.1705, 0.4034]], "relaxed_in": "r²SCAN+rVV10", "starting_structure": "a calculated one from the Materials Project"}, "ground_state": {"method": "r²SCAN+rVV10", "program": "our DFT code", "energy_above_hull_meV_per_atom": 9, "magnetic_order": "none"}, "notes_on_the_results": {"notes": ["Charges from +2 to −2 were calculated, in a supercell of 96 atoms whose images lie 13.7 Å apart. There, at one mean-value k-point, away from Γ, VASP relaxed 78 defect structures with PBEsol, and then, with r²SCAN+rVV10, the best at each charge that the defect held. A relaxation stops, often at its first step in the second functional, once it is predicted to gain under 4 meV more in the first or 8 meV in the second, and that gain is counted. One that runs out of steps may have up to 50 meV left. The size correction (after Kumagai and Oba) uses a static permittivity of 5.4 to 9.5 by axis. Each of three sites of Se had its own search through the charges. The numbers here are for the site Se8, on which the defect costs least in r²SCAN+rVV10, to within 0.1 eV, in mid-gap. Of the eight sites that Se has, only three were calculated.", "Aligned by the mean electrostatic potential, HSE06's valence-band top lies 0.29 eV below r²SCAN+rVV10's, and its conduction-band bottom 0.29 eV above r²SCAN+rVV10's, whose gap is 1.86 eV with the supercell's settings. Unless it is said below, a deep level stays put while those edges move, so its depth changes by that edge's shift.", "With r²SCAN+rVV10, VASP also relaxed the states that are stable or nearly so in a larger supercell, of 192 atoms whose images lie 18.3 Å apart, and corrected them likewise. That changed their energies by −0.15 eV at 0, −0.15 eV at −1 and −0.17 eV at −2. The results include those changes, while the structures, the relaxation that follows a capture and any other state's energy are the first cell's. Counting from the valence-band top, the first cell alone gave (0/−2) at 2.33 eV. A still larger cell might move the formation energy by up to as much again, either way.", "The level (0/−2) takes more than one electron at once (negative U), and there the charge −1 lies 0.32 eV higher.", "At a charge of 0, it has 2 Ge at 1.82 Å, where Se had 2 Ge at 2.36 Å, and lies 0.7 Å off the site. At a charge of −2, it has 2 Ge at 1.80 Å, where Se had 2 Ge at 2.36 Å, and lies 0.9 Å off the site, and 2 Se atoms have moved 0.8 to 1.0 Å off their sites.", "At a charge of −2 the defect can capture a hole from the valence-band top, which frees 2.00 eV. The atoms then move, by 13.9 amu^½ Å in mass-weighted distance, and give 0.62 eV to phonons, so the emission peaks at 1.37 eV. Of that relaxation, 0.04 eV is the correction for the cell's size, mostly for the ions' polarisation beyond it. The motion and its forces are only those within the cell. By the forces that set off that motion, the phonons' mean energy is 17 meV, and so the Huang–Rhys factor is 37. That makes the band 0.24 eV wide at half its height in the cold, and 0.43 eV at 300 K. The two states' parabolas cross 0.76 eV up, which is the classical barrier to capture without light. Any error in HSE06's gap passes into these energies. This capture is at the level (−1/−2), 2.00 eV above the valence-band top and 0.44 eV below the conduction-band bottom. That isn't among the levels above, since the state at a charge of −1 misses being stable by 0.32 eV where it comes nearest. In that state, with one unpaired electron and 72% of the atoms' spin on one Ge and four Se, it has 2 Ge at 1.81 Å, where Se had 2 Ge at 2.36 Å, and lies 0.8 Å off the site. Stiff modes rule the phonons' mean energy, and far softer ones the atoms' motion, so that Huang–Rhys factor can't be trusted. In our tests in GaN, this method's emission peaks were 0.15 to 0.9 eV too low.", "At a charge of 0 at least one starting structure didn't settle, or rearranged the whole cell, and is left out. That near the conduction-band bottom, and at so high a charge, (0/−2) may not lie in the gap at all, given the error of the correction for the cell's size.", "The levels on the other sites are only for information, and are from r²SCAN+rVV10's energies in the first supercell, counted from HSE06's valence-band top. On Se3 it costs 0.10 eV more in mid-gap, and has (0/−2) unsettled at 2.40 eV, though that isn't settled. On Se4 it costs 0.23 eV more in mid-gap, and has (0/−2) unsettled at 2.28 eV. On Se3 the levels aren't settled, since at a charge of −2 the whole cell rearranged. Started from the same rearrangement, the perfect supercell gains nothing that matters in PBEsol, so the rearrangement is the defect's own, and reaches too far for this cell. So a lower state on another site may have been missed.", "With the Fermi level at the valence-band top, the formation energy is 1.67 eV at a charge of +2 and 2.73 eV at +1. By these runs those charges are never stable, and in a larger cell the defect may not keep them.", "The level (0/−2) lies inside r²SCAN's own conduction band, and would leave the gap if it moved with that edge to HSE06's. An electron that might trap itself beside it wasn't sought. Only the nearest neighbours are listed, so longer bonds may be left out. An element's sites are numbered in the order in which the structure lists them. HSE06 often makes so wide a gap too narrow, by a few tenths of an eV or, in the widest, by over 2 eV, so levels may lie further from one edge or both than is given, and one just inside the true gap may be missed. The edges' error also passes into the formation energies of charged states, and of those with a shallow or localised carrier.", "The remaining notes are on the crystal's structure and ground state.", "The crystal lies 9 meV per atom above another structure of this formula, one from the Materials Project in space group I-42d, whose strongest bonds, judged by their lengths, form a three-dimensional network."]}, "run_times": {"this_property": ["Our DFT code, r²SCAN single point (48 atoms, 8 k-points): 43 s on 4 vCPUs (AMD EPYC 9R45).", "Our DFT code, r²SCAN single point (48 atoms, 36 k-points): 36 s on 16 vCPUs (AMD EPYC).", "Our DFT code, r²SCAN single point with band energies, 4 runs (48 atoms): from 37 s (8 k-points, bands at 10 k-points) to 62 s (8 k-points, bands at 27 k-points) on 16 vCPUs (Intel Xeon), summing to 3.1 min.", "Our DFT code, HSE06 single point with band energies (48 atoms, 4 k-points, bands at 2 k-points): 50 min on 32 vCPUs (AMD EPYC).", "Our DFT code, r²SCAN DFPT Γ-point phonons, permittivity and Born charges with their ground state (48 atoms, 12 k-points, 30-point k-mesh for the density and further k-points of its own for the field's response): 30 min on 16 vCPUs (Intel Xeon).", "pydefect, finite-size charge corrections, 97 runs: 2 to 11 s each on 4 vCPUs, summing to 4.1 min.", "Its runs, timed or not, include those on the perfect crystal, and any on an element, but not those behind its hull of competing phases."]}}